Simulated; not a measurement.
{"material": "amorphous Ge₂₅Sb₁₅Te₆₀", "family": "infrared chalcogenide glasses", "design": {"base": "Te", "second": "Sb", "second_percent": 15, "third": "Ge", "third_percent": 25, "fourth": null, "fourth_percent": 0}, "nominal_atomic_percent": {"Ge": 25.0, "Sb": 15.0, "Te": 60.0}, "method": "One cell of this glass, which learned potentials quenched from the melt and DFT then relaxed. One cell's values scatter about the glass's. The melts were cooled under a load, which was chosen to bring six trial glasses near their measured densities. So fast a quench leaves more disorder than a real glass has, and the composition may really crystallise or unmix. VASP then calculated the cells in r²SCAN+rVV10 at one k-point, without spin. A cell counts as relaxed if no force is over 0.15 eV/Å. A learned potential proposes how the ions follow a strain or a field, and directions in which it slides are pinned. That can leave one cell's modulus a fifth too high. The moduli are Voigt's averages, an upper bound. Neighbours are counted within 0.4 Å of the sum of their covalent radii but not across four-membered rings, and their means are over the atoms. The mean bond length averages each kind of bond's median. The formation energy is from the elements' crystals and molecules, whose runs had their own cutoff and k-meshes, with no correction. The electrons' responses are plain r²SCAN's. The spectrum is of independent electrons on a finer mesh, with the empty bands raised by HSE06's shift. Tauc's line is fitted where α is 100,000 to 400,000 per cm. The index is at 1550 nm, from that spectrum alone. The index leaves out the defects' absorption, below the Tauc gap or under 0.25 eV in r²SCAN. A nearly gapless cell's index can be a fifth from the others'.", "check_against_measurements": {"summary": "Against measurements on chalcogenide films and glasses, this method's mean error, and its root-mean-square error in a change, were: density 3% low and 4% (32 cases, and 1 with no value); Young's modulus 14% low and 20% (32 cases); index 7% high and 11% (18 cases); dielectric constant κ 4% high and 24% (8 cases, and 2 with no value); Tauc gap 22% low and 29% (27 cases). Over amorphous materials of all sorts, they were 1% high and 2% for 50 bond lengths, and 1% high and 13% for 53 coordination numbers. Between like materials the Tauc gap did no better than predicting no change. There were too few cases to judge dielectric constant κ. No formation energy or thermal conductivity was compared.", "properties": {"density": {"bar": "met", "least_change_taken_as_resolved": "10%"}, "Young's modulus": {"bar": "missed, with an error in a change of 20%, against a bar of 13% and 44% for predicting no change", "least_change_taken_as_resolved": "22%"}, "refractive index": {"bar": "missed, with an error in a change of 11%, against a bar of 3.5% and 22% for predicting no change", "least_change_taken_as_resolved": "13%"}, "mean bond length": {"bar": "missed, with an error in a change of 2.7% among films, against a bar of 2% and 22% for predicting no change", "least_change_taken_as_resolved": "4%"}, "mean coordination number": {"bar": "missed, with an error in a change of 13% (15% among films), against a bar of 10% and 69% for predicting no change", "least_change_taken_as_resolved": "17%"}}, "failed": {"Tauc gap, between like materials": "an error in a change of 29%, against a bar of 9% and 24% for predicting no change"}}, "atoms_in_the_cell": {"Ge": 24, "Sb": 14, "Te": 58}, "density_g_per_cm3": 5.677, "youngs_modulus_gpa": 22.631, "mean_coordination": 2.729, "mean_bond_length_angstrom": 2.795, "formation_energy_ev_per_atom": 0.026, "static_dielectric_constant": 40.343, "refractive_index": 4.869, "tauc_gap_ev": 0.608, "bulk_modulus_gpa": 17.47, "shear_modulus_gpa": 8.812, "electronic_dielectric_constant": 18.562, "hse06_gap_between_levels_at_gamma_ev": 0.843, "failures": [], "structure_from_the_learned_potential": {"cubic_cell_side_angstrom": 14.567, "positions_angstrom": {"Ge": [[0.101, 9.368, 6.669], [11.877, 1.944, 3.718], [1.051, 3.906, 9.39], [7.793, 6.581, 7.903], [10.491, 6.122, 11.653], [2.422, 14.355, 13.094], [14.146, 12.673, 3.649], [10.028, 14.383, 13.178], [6.614, 12.708, 6.736], [11.434, 7.32, 7.616], [3.886, 0.297, 4.378], [4.572, 9.49, 7.831], [1.07, 3.523, 5.43], [6.509, 13.687, 11.44], [12.555, 7.768, 14.403], [2.169, 7.514, 13.933], [0.198, 14.494, 7.159], [13.463, 4.42, 8.199], [3.14, 4.073, 12.626], [5.832, 8.916, 3.476], [9.873, 3.576, 8.46], [2.368, 4.458, 1.351], [2.542, 6.541, 7.744], [13.166, 14.21, 0.354]], "Sb": [[6.627, 2.219, 13.637], [8.49, 7.424, 0.42], [11.133, 4.174, 0.743], [6.653, 13.646, 2.101], [10.85, 11.504, 10.384], [10.065, 10.557, 4.781], [0.005, 12.73, 10.701], [10.803, 13.923, 7.053], [0.566, 10.995, 14.531], [5.272, 10.615, 14.202], [8.482, 5.813, 4.342], [2.389, 7.339, 3.895], [7.118, 9.812, 10.783], [7.346, 1.804, 5.25]], "Te": [[10.473, 8.646, 12.888], [6.464, 6.318, 2.365], [2.283, 11.674, 12.274], [6.442, 4.419, 5.957], [5.029, 0.404, 6.723], [2.006, 12.831, 8.551], [13.421, 12.287, 6.294], [13.392, 10.416, 9.671], [5.779, 8.277, 12.78], [0.498, 6.577, 5.891], [13.407, 6.887, 9.253], [13.358, 10.192, 2.677], [3.189, 0.477, 10.031], [12.589, 1.77, 6.194], [8.634, 4.976, 13.516], [5.231, 11.585, 9.711], [0.807, 1.659, 10.774], [4.746, 11.128, 5.59], [4.454, 7.271, 5.961], [9.654, 8.243, 9.181], [8.008, 4.685, 9.811], [1.099, 13.974, 1.096], [10.8, 5.037, 6.455], [3.217, 4.223, 3.801], [2.89, 3.547, 7.548], [5.096, 14.243, 13.808], [12.072, 8.504, 5.344], [8.443, 1.376, 11.607], [3.152, 9.4, 1.154], [9.339, 11.507, 7.993], [1.53, 2.684, 14.153], [11.683, 14.192, 9.788], [8.776, 0.786, 0.82], [5.651, 7.475, 9.286], [7.231, 10.44, 1.679], [9.421, 3.011, 3.452], [11.795, 14.001, 2.671], [8.675, 1.303, 7.836], [8.082, 11.915, 12.67], [4.936, 2.925, 11.199], [1.509, 10.087, 4.465], [1.315, 0.784, 4.746], [10.596, 10.5, 1.959], [3.955, 12.593, 3.148], [13.443, 3.605, 2.554], [10.714, 6.696, 2.135], [12.774, 5.327, 13.25], [12.26, 1.565, 13.478], [4.49, 5.204, 14.547], [11.906, 3.163, 9.997], [0.626, 6.438, 1.373], [12.622, 12.082, 13.498], [0.0, 8.768, 12.786], [1.976, 5.775, 11.062], [5.405, 1.69, 2.724], [8.207, 13.288, 4.524], [7.906, 8.759, 5.304], [2.131, 9.212, 8.734]]}}, "structure_relaxed_by_dft": {"cubic_cell_side_angstrom": 14.695, "positions_angstrom": {"Ge": [[14.684, 9.345, 6.705], [11.846, 2.001, 3.74], [1.016, 4.171, 9.583], [7.605, 6.649, 7.552], [10.854, 5.974, 11.718], [2.461, 14.599, 13.178], [14.193, 12.901, 3.636], [10.202, 14.483, 13.081], [6.665, 12.755, 7.092], [11.492, 7.451, 7.472], [4.016, 0.198, 4.572], [4.676, 9.567, 8.207], [1.197, 3.531, 5.561], [6.386, 13.825, 11.723], [12.608, 7.913, 14.43], [2.155, 7.565, 14.13], [0.274, 14.656, 7.33], [13.551, 4.556, 8.306], [3.124, 4.062, 12.824], [6.033, 8.768, 3.428], [10.038, 3.709, 8.525], [2.238, 4.457, 1.409], [2.688, 6.634, 7.357], [13.227, 14.383, 0.328]], "Sb": [[6.777, 2.077, 13.946], [8.692, 7.431, 0.271], [11.291, 4.182, 0.713], [6.643, 13.64, 2.334], [11.009, 11.728, 10.476], [10.199, 10.795, 4.534], [0.086, 12.9, 10.769], [11.105, 14.135, 6.959], [0.515, 11.134, 14.68], [5.279, 10.628, 14.31], [8.663, 5.701, 4.251], [2.296, 7.51, 3.775], [7.284, 9.805, 11.098], [7.397, 1.856, 5.421]], "Te": [[10.529, 8.567, 12.759], [6.638, 6.29, 2.288], [2.245, 11.867, 12.422], [6.385, 4.459, 5.922], [5.161, 0.42, 6.927], [2.08, 13.005, 8.634], [13.542, 12.525, 6.342], [13.516, 10.56, 9.849], [5.894, 8.206, 13.004], [0.447, 6.627, 5.889], [13.246, 6.989, 9.377], [13.43, 10.401, 2.681], [3.338, 0.634, 10.215], [12.563, 1.797, 6.255], [8.846, 4.936, 13.583], [5.277, 11.475, 10.026], [0.828, 1.777, 10.675], [4.862, 11.068, 5.995], [4.524, 7.509, 5.736], [9.52, 8.446, 8.911], [8.407, 5.312, 9.784], [1.019, 14.147, 1.084], [10.975, 5.074, 6.438], [3.206, 4.311, 3.858], [3.006, 3.909, 7.805], [5.062, 14.339, 14.152], [12.255, 8.665, 5.225], [8.327, 1.297, 11.685], [3.103, 9.52, 1.177], [9.527, 11.157, 8.099], [1.454, 2.659, 14.308], [11.782, 14.368, 9.73], [8.916, 0.539, 0.674], [5.671, 7.347, 9.303], [7.173, 10.53, 1.7], [9.345, 2.943, 3.231], [11.81, 14.182, 2.677], [8.763, 1.465, 8.002], [8.016, 11.988, 12.881], [4.981, 2.932, 11.401], [1.392, 10.205, 4.516], [1.486, 0.788, 4.915], [10.689, 10.698, 1.746], [4.081, 12.606, 3.338], [13.511, 3.706, 2.801], [10.832, 6.679, 2.126], [13.025, 5.386, 13.419], [12.356, 1.581, 13.494], [4.42, 5.179, 0.094], [12.034, 3.25, 10.161], [0.541, 6.513, 1.392], [12.714, 12.234, 13.603], [0.044, 8.862, 12.911], [1.889, 5.859, 11.436], [5.403, 1.642, 2.859], [8.199, 13.35, 4.759], [8.197, 8.862, 5.103], [2.225, 8.815, 8.891]]}}, "run_times": ["melt and quench on a learned NEP in LAMMPS, and an anneal on PET-MAD-S 1.6, 6 runs (96 to 104 atoms): 1,135 to 1,583 s each on 4 vCPUs (AMD EPYC).", "r²SCAN+rVV10 relaxation in VASP, 5 runs (96 to 104 atoms): 1,068 to 2,344 s each on 16 vCPUs (AMD EPYC, Intel Xeon).", "r²SCAN response to a field in VASP, 3 runs (96 to 104 atoms): 2,784 to 4,110 s each on 16 vCPUs (AMD EPYC).", "r²SCAN+rVV10 force constants in VASP, 3 runs (96 to 104 atoms): 434 to 1,099 s each on 16 vCPUs (AMD EPYC).", "r²SCAN+rVV10 elastic constants in VASP, 5 runs (96 to 104 atoms): 1,196 to 2,015 s each on 16 vCPUs (AMD EPYC, Intel Xeon).", "HSE06 levels in VASP, 3 runs (96 to 104 atoms): 215 to 376 s each on 16 vCPUs (AMD EPYC, Intel Xeon).", "r²SCAN optical spectrum in VASP, 3 runs (96 to 104 atoms): 439 to 1,000 s each on 16 vCPUs (AMD EPYC, Intel Xeon)."]}